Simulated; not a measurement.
{"formula": "Cs4Ag2BiSb", "space_group": "Amm2", "property": "band gap", "method": {"name": "HSE06, without phonons or spin–orbit coupling, but for the values that name the coupling", "program": "dft", "known_error": "In our tests on 56 compounds of Tl, Pb or Bi, HSE06 without spin–orbit coupling missed the measured gap by 0.5 eV on average, and was usually too wide."}, "notes": ["The change that spin–orbit coupling makes to the gap is from HSE06 made self-consistent with it.", "In our tests on 16 gaps under 4 eV, HSE06 with the coupling was 0.2 eV narrower than measured on average, and it can be 1 eV narrower in an ionic crystal."], "structure": {"cell": {"a": 6.797, "b": 11.607, "c": 8.452}, "sites": [["Cs", "4d", 0, 0.1669, 0], ["Cs", "4e", 0.5, 0.1709, 0.3153], ["Ag", "4c", 0.2621, 0, 0.663], ["Bi", "2a", 0, 0, 0.4128], ["Sb", "2b", 0.5, 0, 0.9169]], "relaxed_in": "r²SCAN+rVV10", "starting_structure": "a calculated one from the Open Quantum Materials Database"}, "values": {"band_gap_eV": 1.68, "gap_type": "direct", "valence_top_at": "Γ", "conduction_bottom_at": "Γ", "least_direct_gap_eV": 1.68, "band_gap_with_spin_orbit_eV": 1.46, "gap_type_with_spin_orbit": "indirect", "least_direct_gap_with_spin_orbit_eV": 1.58}, "ground_state": {"method": "r²SCAN+rVV10", "program": "dft", "energy_above_hull_meV_per_atom": 0, "band_gap_eV": 1.36, "band_gap_with_spin_orbit_eV": 1.2, "magnetic_order": "none"}, "run_times": {"this_property": ["HSE06 single point with band energies, 2 runs (8 atoms): 21 s (3×3×3 k-mesh, bands at 2 k-points) and 22 s (60 k-points, bands at 6 k-points) on 16 vCPUs (AMD EPYC).", "HSE06+SOC single point with band energies (8 atoms, 3×3×3 k-mesh, bands at 2 k-points): 1.9 min on 32 vCPUs (Intel Xeon).", "Together these used 71 vCPU-minutes."]}}